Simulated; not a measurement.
{"formula": "GdPS", "space_group": "Pnma", "property": "band gap", "method": {"name": "HSE06, without phonons or spin–orbit coupling", "program": "dft"}, "notes": ["Whether the gap is direct is judged in the zone of the magnetic cell, which is twice as large as the crystal's primitive cell and folds its bands.", "HSE06 with spin–orbit coupling isn't set up here for magnets.", "The remaining notes are on the crystal's structure and ground state.", "r²SCAN can choose the wrong magnetic order, or give one to a crystal that really has none."], "caution": "The crystal's structure or ground state is in some doubt; see the notes after the results.", "structure": {"cell": {"a": 5.442, "b": 5.391, "c": 16.828}, "sites": [["Gd", "4c", 0.0133, 0.25, 0.1475], ["Gd", "4c", 0.4852, 0.25, 0.8621], ["P", "8d", 0.2011, 0.5408, 0.9971], ["S", "4c", 0.0096, 0.25, 0.317], ["S", "4c", 0.4865, 0.25, 0.6889]], "relaxed_in": "r²SCAN", "starting_structure": "a measured one from the Crystallography Open Database"}, "values": {"band_gap_eV": 0.94, "gap_type": "indirect", "least_direct_gap_eV": 1.07, "band_gap_with_spin_orbit_eV": null}, "ground_state": {"method": "r²SCAN", "program": "dft", "energy_above_hull_meV_per_atom": 0, "band_gap_eV": 0.63, "magnetic_order": "antiferromagnetic"}, "notes_on_the_results": {"notes": ["The remaining notes are on the crystal's structure and ground state.", "Learned potentials relaxed some other structures of this formula and put them higher, and DFT didn't calculate them, so one may still be lower."], "on_the_method": {"known_error": "In our tests on 27 semiconductors to which it gave under 1 eV, HSE06 missed the measured gap by 0.2 eV on average."}}, "run_times": {"this_property": ["HSE06 single point with band energies (48 atoms, 9 k-points, bands at 3 k-points, spin-polarised): 2.1 min on 32 vCPUs (AMD EPYC).", "PBEsol+U single point, 2 runs (48 atoms, 4 k-points, spin-polarised): 30 to 32 s each on 4 vCPUs (AMD EPYC).", "PBEsol+U search for the lowest filling of the orbitals (48 atoms, 4 k-points, spin-polarised, light settings): 2.5 min on 4 vCPUs (AMD EPYC).", "HSE06 single point with band energies (48 atoms, 9 k-points, bands at 3 k-points, spin-polarised): 30 min on 32 vCPUs (AMD EPYC).", "Together these used 17 vCPU-hours."]}}